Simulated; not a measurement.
{"material": "amorphous Ta₇₂Zr₂₈ oxide", "nominal_atomic_percent": {"O": 70.24, "Ta": 21.43, "Zr": 8.33}, "how_its_cells_were_made": "The learned potential PET-MAD-S 1.6 cooled 6 melts of about 102 atoms (starting temperature 3900 to 4500 K) at 85 to 99 K/ps, with its pressure corrected to DFT's, to 45% of their starting temperature, and then to 300 K in a few ps. VASP, in r²SCAN+rVV10 without spin, then relaxed each glass's atoms and volume at 0 K. Springs kept the hot anions from pairing. So fast a quench leaves more disorder than a real glass has, and the composition may really crystallise or unmix.", "cell": "Number 5 of 6. One cell's values scatter about the glass's.", "atoms_in_the_cell": {"O": 71, "Ta": 22, "Zr": 8}, "structure": {"method": "A learned potential's quench, last relaxed in r²SCAN+rVV10 by our DFT code.", "cubic_cell_side_angstrom": 11.166, "positions_angstrom": {"O": [[8.6, 0.89, 2.28], [6.83, 1.31, 9.2], [3.4, 5.79, 10.55], [1.92, 1.21, 1.32], [9.13, 5.76, 6.15], [10.92, 3.96, 6.36], [6.85, 7.54, 6.62], [7.2, 10.64, 7.06], [2.87, 9.06, 1.06], [2.32, 6.82, 3.76], [9.8, 2.01, 10.62], [5.09, 4.39, 8.78], [10.72, 2.44, 1.96], [7.03, 4.4, 5.65], [0.74, 3.44, 0.08], [1.95, 2.33, 7.28], [5.41, 0.86, 5.88], [2.16, 4.19, 4.8], [10.58, 8.29, 8.94], [10.66, 8.21, 0.4], [7.59, 2.12, 6.2], [6.06, 1.64, 0.87], [1.09, 5.87, 0.49], [3.03, 9.39, 4.0], [9.43, 0.52, 8.36], [0.38, 10.43, 7.63], [9.23, 0.38, 4.96], [6.68, 1.65, 3.88], [4.91, 7.88, 10.81], [2.65, 5.03, 7.31], [7.35, 7.38, 1.1], [9.04, 3.34, 7.92], [4.09, 6.43, 2.12], [4.5, 6.53, 5.16], [0.52, 1.82, 4.64], [9.84, 5.72, 10.87], [4.48, 1.83, 8.67], [10.89, 10.87, 0.44], [8.39, 9.54, 9.56], [8.96, 9.18, 2.38], [5.55, 9.79, 9.37], [3.98, 2.91, 0.37], [0.33, 5.83, 8.72], [9.12, 8.9, 6.66], [0.74, 6.78, 5.89], [5.22, 8.58, 2.78], [4.27, 3.16, 6.17], [1.9, 8.08, 9.93], [3.27, 1.63, 3.94], [3.22, 10.49, 8.51], [2.57, 3.58, 9.6], [9.33, 3.02, 4.39], [4.69, 9.52, 6.27], [2.58, 0.35, 6.05], [5.2, 3.86, 3.69], [9.98, 7.88, 4.46], [8.62, 4.51, 1.66], [6.99, 6.82, 9.75], [5.83, 4.89, 11.15], [2.58, 4.17, 2.1], [4.5, 7.08, 8.18], [7.45, 7.36, 4.04], [1.22, 1.05, 9.64], [11.07, 10.96, 3.05], [7.67, 3.52, 10.21], [0.78, 8.4, 2.7], [6.82, 10.03, 1.13], [10.96, 5.52, 3.08], [4.77, 0.19, 2.63], [3.92, 0.04, 11.08], [6.93, 10.28, 3.88]], "Ta": [[8.63, 2.03, 9.16], [0.83, 5.32, 7.02], [10.16, 1.41, 3.49], [7.45, 0.3, 5.41], [2.42, 4.42, 0.25], [0.31, 7.13, 10.25], [5.89, 2.96, 5.16], [6.79, 0.54, 2.21], [8.88, 3.76, 6.03], [10.66, 9.53, 1.82], [0.36, 1.46, 0.11], [3.77, 1.21, 1.28], [5.1, 6.17, 9.86], [0.42, 6.99, 3.97], [9.7, 9.74, 8.2], [3.35, 8.13, 2.59], [3.52, 3.47, 8.05], [8.53, 7.4, 5.61], [2.15, 2.38, 5.23], [5.02, 7.66, 6.48], [7.09, 8.53, 2.6], [1.81, 0.37, 7.89]], "Zr": [[3.52, 9.28, 10.31], [5.44, 0.06, 7.99], [3.99, 10.92, 4.67], [5.74, 2.87, 10.29], [6.89, 8.76, 10.54], [3.64, 5.14, 3.59], [7.88, 5.41, 0.11], [10.57, 4.54, 1.35]]}}, "density": {"method": "The volume that VASP's r²SCAN+rVV10 gave after the learned potential's quench.", "known_error": "It was 4% from the measured density (root mean square) in 45 oxide glasses and dense films.", "g_per_cm3": 6.97}, "thermal_conductivity": {"method": "Calculated by the harmonic theory of Allen and Feldman, in r²SCAN+rVV10 without spin, by our plane-wave PAW DFT code. That relaxed the cell's atoms again at its volume, to 0.003 eV/Å, and found its force constants by perturbation theory, at 500 eV and Γ. They were interpolated to 4×4×4 wavevectors, with the long-ranged forces of the Born charges. A mode's diffusivity sums its couplings to the others by the heat flux, and we gave that sum's delta function a Gaussian's standard deviation of 1.1 meV, which is four spacings of the lower half of the modes. The modes have Bose–Einstein statistics, and the structure is frozen at every temperature. Anharmonicity, the long free paths of sound waves, any electrons' heat and a film's interfaces are left out.", "known_error": "It usually reads low, and it failed its check on films. For about 55 bulk oxide glasses at room temperature, it gave a median 0.8 of the measured value, and 0.65 to 1.1 for eight in ten. About a quarter of those were measured as diffusivities, which we multiplied by our own heat capacities. For 19 oxide and nitride films the median was 0.8 too, but that range was 0.5 to 1.6, and it predicted the changes between one laboratory's films no better than assuming none. In–Zn and In–Ga–Zn oxides read 0.45 to 0.75, and no oxide of Hf or Zr could be checked. Other temperatures are nearly unchecked, and the cold values can be much lower still, as Si₃N₄'s was at 100 K.", "cautions": ["Some of these results are doubtful; see the notes after them."], "at_300_k_w_per_m_k": 0.747, "along_x_y_and_z_at_300_k_w_per_m_k": [0.779, 0.724, 0.739], "by_temperature_w_per_m_k": {"100 K": 0.397, "150 K": 0.533, "200 K": 0.628, "250 K": 0.697, "300 K": 0.747, "400 K": 0.813, "500 K": 0.852, "600 K": 0.876}, "notes_on_the_results": {"cautions": ["In this cell, some interpolated modes away from Γ are imaginary, and are left out."]}}, "dielectric_response": {"method": "Perturbation theory in r²SCAN+rVV10 by our DFT code, on a shifted 2×2×2 mesh, with the ions' part from the harmonic modes at Γ. One soft mode can dominate that part in a cell.", "known_error": "These weren't themselves checked against measurements. In 356 oxide cells both constants were a median 2% above those of a method in VASP, whose static constant erred by about 25% against measured oxides. That one was 1.6 to 1.8 times too high for five of nine films with much La or Zr, and only 0.4 to 0.6 of the four highest measured constants, those of Nb₂O₅, SrTa₂O₆, LaLuO₃ and a bismuth borate.", "electronic_dielectric_constant": 4.35, "static_dielectric_constant": 20.6, "mean_born_charges_e": {"O": -2.55, "Ta": 6.28, "Zr": 5.38}}, "run_times": ["r²SCAN+rVV10 relaxation, perturbation theory with a field and Allen–Feldman sums in our DFT code (101 atoms): 611 s on 16 vCPUs (AMD EPYC)."]}